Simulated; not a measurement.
{"series": "Single H atoms in oxygen vacancies in amorphous InGaZnO₄ of low density (4.75 g/cm³)", "what_changes": "the site, named by the metals about the O that was taken out", "about": "These values are gathered from the members' own records, and the series may have further members that aren't given here. A pair of members is compared in the methods that have both. The methods disagree on it if two put it in opposite orders, each by more than any stated margin, and it's otherwise too close to tell if one is within that margin. Signs are counted likewise. A percentage is null where the mean size is within the margin. Agreement between methods doesn't show that they're right.", "quantities": [{"quantity": "the level (+1/−1) from the conduction edge, in eV"}, {"quantity": "the level (+1/−1) from the conduction edge once each charge has made the most downhill of its lowest few hops, if any, in eV"}, {"quantity": "the formation energy at charge +1, in eV"}, {"quantity": "the formation energy at charge −1, in eV"}, {"quantity": "the energy of filling the same site's vacancy from H₂, from charge 0 to +1, for each H and with electrons at the conduction edge, in eV"}, {"quantity": "the energy of filling the same site's vacancy from H₂, from charge +2 to +1, for each H and with electrons at the conduction edge, in eV"}, {"quantity": "the barrier of the lowest hop found at charge +1 (from H on metal to a hydroxyl), in eV", "methods_and_checks": ["Plane-wave PAW DFT, in periodic amorphous cells of about 72 metal atoms that a learned potential quenched and r²SCAN relaxed. r²SCAN found the structures, and the hybrids are single points there. DD-PBE0 has 1/ε∞ of exact exchange, and HISS is a double range-separated hybrid. \"HSE06, relaxed\" is no single point, but has each structure converged again in HSE06. At each charge DFT relaxed starting structures about the site, and for a full shell that stayed there a learned potential proposed more. The lowest form at the site was taken, which needn't be the lowest in the cell. Where hops were searched, it then settled, step by step, into any lower minimum that it reaches with its electrons kept, either over less than 0.2 eV or, if that minimum is no hop away, by a way no higher than its lowest hop. Values are for the settled form unless they say otherwise. Only forms with the H on metal were searched, and a hydroxyl beside trapped electrons may lie lower. Further electrons count as the defect's if a metal within 4.2 Å of the H has a good share of them, so their trap may be a new bond beside it. Some starts at −1 moved metals or an O by 1 to 3 Å to make room for one, and how fast such a form arises is unknown. The learned potential followed up only the first round of those starts, and only where that gave a new or lower form. A hop moves an O or H by over 1.5 Å to another site, or changes what an H is bonded to. It keeps any trapped electrons at every minimum and saddle on its way, and in r²SCAN has a barrier back of at least 0.15 eV. Its barrier is r²SCAN's highest saddle over the start, with no zero-point energy or correction for images. Where it has several, those within 0.1 eV of that one were tested too, and some lower ones, as where its prefactor is large. Its rate adds the waiting time over any of them that lengthens the wait by a quarter or more in some method. An untested one may still be the slowest. A rate is along that one way, and counts no time in any minimum but the start. A hop's end may fall further. A single hop may be undone, so these aren't the activation energies of diffusion. A hop is a site's lowest of its sort in r²SCAN, even where the defect would sooner ionise. A site has no value where none of that sort was converged, and may have none where its search suggests a lower one, so those that have one needn't be typical. Nor has it one in a method in which the hop is shallow, with a filled level at its start or a counted saddle over the conduction edge or within 0.3 eV of it. Against the RPA at the same structures, 36 barriers of defects with H were on average 12% lower in r²SCAN, and 7 to 8% in HSE06 and DD-PBE0, while HISS's scattered by 12%. For 24 of bare vacancies, the root mean square difference was 5% in HSE06 and DD-PBE0, 10% in r²SCAN and 14% in HISS. Converged again in cells eight times as large, in r²SCAN at the lower cutoff, 61 barriers moved by 0.10 eV (root mean square; 12% of their mean), and most where the defect rearranges the film widely. Nine more had saddles whose filled level lay over r²SCAN's conduction edge or within 0.3 eV of it, and at least four of those ionised. Even with their electrons kept at the defect, the nine fell by 25% on average (17% in HSE06 at those structures), and two by over 75%. We found no measured barrier or rate that is known to be this defect's, so these values are unchecked. Models of films' anneals and transistors' drift that were built on like calculations have missed their tests against measurements."], "members": [{"member": "cell 1, site 100 (InGaZn2)", "r²SCAN": 0.86, "HSE06": 1.01, "DD-PBE0": 1.15, "HISS": 1.24, "HSE06, relaxed": 1.0}, {"member": "cell 1, site 143 (In3)", "r²SCAN": 1.29, "HSE06": 1.37, "DD-PBE0": 1.51, "HISS": 1.66, "HSE06, relaxed": 1.38}, {"member": "cell 1, site 149 (In2Zn)", "note": "Its defect led to a lower form of the cell.", "r²SCAN": 1.29, "DD-PBE0": 1.42, "HISS": 1.53}, {"member": "cell 2, site 110 (In2Ga)", "r²SCAN": 1.05, "HSE06": 1.08, "DD-PBE0": 1.2, "HISS": 1.32, "HSE06, relaxed": 1.08}, {"member": "cell 2, site 127 (InGa2)", "r²SCAN": 1.9, "HSE06": 1.89, "DD-PBE0": 1.96, "HISS": 2.03, "HSE06, relaxed": 1.87}, {"member": "cell 2, site 135 (GaZn2)", "r²SCAN": 1.44, "HSE06": 1.49, "DD-PBE0": 1.58, "HISS": 1.67, "HSE06, relaxed": 1.49}, {"member": "cell 3, site 119 (InZn3)", "r²SCAN": 1.35, "HSE06": 1.36, "DD-PBE0": 1.46, "HISS": 1.57, "HSE06, relaxed": 1.37}, {"member": "cell 3, site 133 (Ga2Zn)", "r²SCAN": 1.54, "HSE06": 1.49, "DD-PBE0": 1.58, "HISS": 1.65, "HSE06, relaxed": 1.48}, {"member": "cell 3, site 135 (In2Ga)", "r²SCAN": 2.54, "HSE06": 2.67, "DD-PBE0": 2.86, "HISS": 3.02, "HSE06, relaxed": 2.67}, {"member": "cell 4, site 166 (GaZn3)", "r²SCAN": 1.05, "HSE06": 1.12, "DD-PBE0": 1.31, "HISS": 1.49, "HSE06, relaxed": 1.11}, {"member": "cell 5, site 116 (In3)", "r²SCAN": 1.08, "HSE06": 1.11, "DD-PBE0": 1.21, "HISS": 1.32, "HSE06, relaxed": 1.12}, {"member": "cell 5, site 150 (In2Ga)", "r²SCAN": 1.08, "HSE06": 1.12, "DD-PBE0": 1.29, "HISS": 1.46, "HSE06, relaxed": 1.12}, {"member": "cell 5, site 161 (In2Ga)", "r²SCAN": 1.02, "HSE06": 1.07, "DD-PBE0": 1.21, "HISS": 1.32, "HSE06, relaxed": 1.07}, {"member": "cell 6, site 164 (In3)", "HSE06": 1.33, "DD-PBE0": 1.43, "HISS": 1.53, "HSE06, relaxed": 1.32}, {"member": "cell 6, site 84 (InGa2Zn)", "r²SCAN": 0.84, "HSE06": 0.91, "DD-PBE0": 1.01, "HISS": 1.15, "HSE06, relaxed": 0.91}, {"member": "cell 7, site 130 (In2Ga)", "r²SCAN": 0.91, "HSE06": 0.97, "DD-PBE0": 1.06, "HISS": 1.14, "HSE06, relaxed": 0.98}, {"member": "cell 7, site 148 (InGaZn)", "r²SCAN": 0.95, "HSE06": 0.98, "DD-PBE0": 1.08, "HISS": 1.17, "HSE06, relaxed": 0.99}, {"member": "cell 7, site 149 (InGaZn)", "r²SCAN": 0.86, "HSE06": 0.91, "DD-PBE0": 1.06, "HISS": 1.17, "HSE06, relaxed": 0.92}, {"member": "cell 8, site 141 (In2Ga)", "r²SCAN": 0.96, "HSE06": 1.1, "DD-PBE0": 1.24, "HISS": 1.36, "HSE06, relaxed": 1.08}, {"member": "cell 8, site 152 (In2Zn)", "note": "Its own metals are In2Ga.", "r²SCAN": 0.81, "HSE06": 0.85, "DD-PBE0": 0.96, "HISS": 1.1, "HSE06, relaxed": 0.85}, {"member": "cell 8, site 99 (In2GaZn)", "note": "Its defect led to a lower form of the cell."}]}, {"quantity": "the barrier of the lowest hop found at charge +1 (H moves among the metals), in eV", "methods_and_checks": ["Plane-wave PAW DFT, in periodic amorphous cells of about 72 metal atoms that a learned potential quenched and r²SCAN relaxed. r²SCAN found the structures, and the hybrids are single points there. DD-PBE0 has 1/ε∞ of exact exchange, and HISS is a double range-separated hybrid. \"HSE06, relaxed\" is no single point, but has each structure converged again in HSE06. At each charge DFT relaxed starting structures about the site, and for a full shell that stayed there a learned potential proposed more. The lowest form at the site was taken, which needn't be the lowest in the cell. Where hops were searched, it then settled, step by step, into any lower minimum that it reaches with its electrons kept, either over less than 0.2 eV or, if that minimum is no hop away, by a way no higher than its lowest hop. Values are for the settled form unless they say otherwise. Only forms with the H on metal were searched, and a hydroxyl beside trapped electrons may lie lower. Further electrons count as the defect's if a metal within 4.2 Å of the H has a good share of them, so their trap may be a new bond beside it. Some starts at −1 moved metals or an O by 1 to 3 Å to make room for one, and how fast such a form arises is unknown. The learned potential followed up only the first round of those starts, and only where that gave a new or lower form. A hop moves an O or H by over 1.5 Å to another site, or changes what an H is bonded to. It keeps any trapped electrons at every minimum and saddle on its way, and in r²SCAN has a barrier back of at least 0.15 eV. Its barrier is r²SCAN's highest saddle over the start, with no zero-point energy or correction for images. Where it has several, those within 0.1 eV of that one were tested too, and some lower ones, as where its prefactor is large. Its rate adds the waiting time over any of them that lengthens the wait by a quarter or more in some method. An untested one may still be the slowest. A rate is along that one way, and counts no time in any minimum but the start. A hop's end may fall further. A single hop may be undone, so these aren't the activation energies of diffusion. A hop is a site's lowest of its sort in r²SCAN, even where the defect would sooner ionise. A site has no value where none of that sort was converged, and may have none where its search suggests a lower one, so those that have one needn't be typical. Nor has it one in a method in which the hop is shallow, with a filled level at its start or a counted saddle over the conduction edge or within 0.3 eV of it. Against the RPA at the same structures, 36 barriers of defects with H were on average 12% lower in r²SCAN, and 7 to 8% in HSE06 and DD-PBE0, while HISS's scattered by 12%. For 24 of bare vacancies, the root mean square difference was 5% in HSE06 and DD-PBE0, 10% in r²SCAN and 14% in HISS. Converged again in cells eight times as large, in r²SCAN at the lower cutoff, 61 barriers moved by 0.10 eV (root mean square; 12% of their mean), and most where the defect rearranges the film widely. Nine more had saddles whose filled level lay over r²SCAN's conduction edge or within 0.3 eV of it, and at least four of those ionised. Even with their electrons kept at the defect, the nine fell by 25% on average (17% in HSE06 at those structures), and two by over 75%. We found no measured barrier or rate that is known to be this defect's, so these values are unchecked. Models of films' anneals and transistors' drift that were built on like calculations have missed their tests against measurements."], "members": [{"member": "cell 1, site 100 (InGaZn2)", "r²SCAN": 1.08, "HSE06": 1.14, "DD-PBE0": 1.25, "HISS": 1.36, "HSE06, relaxed": 1.1}, {"member": "cell 1, site 143 (In3)", "r²SCAN": 1.3, "HSE06": 1.59, "DD-PBE0": 1.72, "HISS": 1.88, "HSE06, relaxed": 1.47}, {"member": "cell 1, site 149 (In2Zn)", "note": "Its defect led to a lower form of the cell.", "r²SCAN": 1.91, "HSE06": 1.93, "DD-PBE0": 2.06, "HISS": 2.21, "HSE06, relaxed": 1.93}, {"member": "cell 2, site 110 (In2Ga)", "r²SCAN": 1.52, "HSE06": 1.55, "DD-PBE0": 1.62, "HISS": 1.73}, {"member": "cell 2, site 127 (InGa2)", "r²SCAN": 0.45, "HSE06": 0.39, "DD-PBE0": 0.38, "HISS": 0.34, "HSE06, relaxed": 0.39}, {"member": "cell 2, site 135 (GaZn2)", "r²SCAN": 1.97, "HSE06": 2.05, "DD-PBE0": 2.13, "HISS": 2.25, "HSE06, relaxed": 2.04}, {"member": "cell 3, site 119 (InZn3)", "r²SCAN": 1.52, "HSE06": 1.54, "DD-PBE0": 1.58, "HISS": 1.65, "HSE06, relaxed": 1.54}, {"member": "cell 3, site 133 (Ga2Zn)", "r²SCAN": 0.74, "HSE06": 0.68, "DD-PBE0": 0.69, "HISS": 0.68, "HSE06, relaxed": 0.68}, {"member": "cell 3, site 135 (In2Ga)", "r²SCAN": 1.79, "HSE06": 1.83, "DD-PBE0": 1.95, "HISS": 2.02, "HSE06, relaxed": 1.84}, {"member": "cell 5, site 116 (In3)", "r²SCAN": 2.2, "HSE06": 2.3, "DD-PBE0": 2.35, "HISS": 2.44, "HSE06, relaxed": 2.3}, {"member": "cell 5, site 161 (In2Ga)", "r²SCAN": 1.7, "HSE06": 1.62, "DD-PBE0": 1.62, "HISS": 1.64, "HSE06, relaxed": 1.61}, {"member": "cell 6, site 164 (In3)", "r²SCAN": 2.05, "HSE06": 2.18, "DD-PBE0": 2.33, "HISS": 2.48, "HSE06, relaxed": 2.17}, {"member": "cell 6, site 84 (InGa2Zn)", "r²SCAN": 0.78, "HSE06": 0.79, "DD-PBE0": 0.79, "HISS": 0.81, "HSE06, relaxed": 0.78}, {"member": "cell 7, site 130 (In2Ga)", "r²SCAN": 1.45, "HSE06": 1.43, "DD-PBE0": 1.56, "HISS": 1.69, "HSE06, relaxed": 1.44}, {"member": "cell 7, site 148 (InGaZn)", "r²SCAN": 0.97, "HSE06": 1.03, "DD-PBE0": 1.05, "HISS": 1.05, "HSE06, relaxed": 1.02}, {"member": "cell 8, site 141 (In2Ga)", "r²SCAN": 1.61, "HSE06": 1.63, "DD-PBE0": 1.68, "HISS": 1.82, "HSE06, relaxed": 1.63}, {"member": "cell 8, site 152 (In2Zn)", "note": "Its own metals are In2Ga.", "r²SCAN": 1.76, "HSE06": 1.91, "DD-PBE0": 2.06, "HISS": 2.15, "HSE06, relaxed": 1.91}, {"member": "cell 8, site 99 (In2GaZn)", "note": "Its defect led to a lower form of the cell."}]}]}